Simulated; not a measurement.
{"formula": "C5H11NO", "space_group": "Fdd2", "property": "spin–orbit splittings at the band edges", "method": {"name": "r²SCAN with spin–orbit coupling", "program": "dft", "known_error": "In our tests on 11 semiconductors with no atom heavier than tellurium, r²SCAN's split-off energies were typically 5% under the measured ones (in Carrier and Wei, arXiv:cond-mat/0403409), while its gaps are usually too narrow, and its spin splittings have had only one test against measurement (Sakano et al., arXiv:1205.3005)."}, "notes": ["The bands, and so the gap, were made self-consistent with spin–orbit coupling, with no atom moved.", "The remaining notes are on the crystal's structure and ground state.", "In a crystal of molecules, the gap in r²SCAN+rVV10 was typically 35 to 45% narrower than by G₀W₀ in our tests."], "values": {"r²SCAN_gap_without_the_coupling_eV": 5.21, "r²SCAN_gap_with_the_coupling_eV": 5.21, "valence_top_at": "Γ", "conduction_bottom_at": "Γ", "valence_spin_splitting_meV": 0, "valence_spin_splitting_coefficient_α_eV_Å": "under 0.05", "conduction_spin_splitting_meV": 0, "conduction_spin_splitting_coefficient_α_eV_Å": "under 0.05"}, "structure": {"cell": {"a": 18.451, "b": 20.541, "c": 5.866}, "sites": [["C", "16b", 0.0452, 0.1005, 0], ["C", "16b", 0.0747, 0.068, 0.2131], ["C", "16b", 0.0989, 0.3063, 0.0357], ["C", "16b", 0.1072, 0.1171, 0.839], ["C", "16b", 0.1211, 0.0092, 0.1533], ["H", "16b", 0.0095, 0.0655, 0.9107], ["H", "16b", 0.0192, 0.3241, 0.4288], ["H", "16b", 0.0299, 0.0538, 0.3251], ["H", "16b", 0.0427, 0.2365, 0.2038], ["H", "16b", 0.0539, 0.3177, 0.9217], ["H", "16b", 0.0869, 0.4706, 0.5785], ["H", "16b", 0.0858, 0.1381, 0.6815], ["H", "16b", 0.1079, 0.1036, 0.3051], ["H", "16b", 0.108, 0.4038, 0.1703], ["H", "16b", 0.1043, 0.2391, 0.5575], ["H", "16b", 0.1159, 0.0212, 0.696], ["O", "16b", 0.0046, 0.1557, 0.0664], ["N", "16b", 0.0705, 0.2778, 0.2467]], "relaxed_in": "r²SCAN+rVV10", "starting_structure": "a measured one from the Crystallography Open Database"}, "ground_state": {"method": "r²SCAN+rVV10", "program": "dft", "energy_above_hull_meV_per_atom": 107, "magnetic_order": "none"}, "notes_on_the_results": {"notes": ["Without the coupling, neither edge is a threefold level that lies clear of the other bands, so no split-off energy is given.", "Spins at the valence edge: the band's two branches lie within 1 meV of each other. Near Γ they have no splitting that is linear in k, or one with a coefficient under 0.05 eV Å.", "Spins at the conduction edge: the band's two branches lie within 1 meV of each other. Near Γ they have no splitting that is linear in k, or one with a coefficient under 0.05 eV Å.", "The remaining notes are on the crystal's structure and ground state.", "Its volume ends 6% smaller than in the measured structure from which it began. The calculation leaves out thermal and zero-point expansion.", "Another structure of this formula, a measured one (COD 4318476) in space group P2_1/c, made of separate C₅H₁₁ON molecules whose atoms are bonded differently, lies 57 meV per atom below the crystal."]}, "run_times": {"this_property": ["r²SCAN single point, 2 runs (72 atoms): 9 s (24 k-points) and 17 s (81 k-points) on 16 vCPUs.", "r²SCAN single point with band energies, 2 runs (72 atoms, 24 k-points): 11 s (bands at 4 k-points) and 23 s (bands at 45 k-points) on 16 vCPUs (AMD EPYC).", "r²SCAN+SOC single point with band energies (72 atoms, 24 k-points, with a search for the band edges over many further k-points): 79 s on 16 vCPUs (AMD EPYC).", "Together these used 37 vCPU-minutes."]}}